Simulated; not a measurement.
{"formula": "LiCrO2", "space_group": "R-3m", "property": "magnetic ground state among collinear orders", "method": {"name": "r²SCAN+U (U = 1 eV on Cr)", "program": "dft", "known_error": "On oxides and halides with a U in our tests, it told rightly whether a magnet has a net moment or is an antiferromagnet in 158 of 184, missed measured ordered moments by 0.3 μB on average, and gave an order to 10 of 11 that really have none. Its competing phases and elements may have used one too. Put on one zero, their energies agreed within 0.13 meV per atom in nine of ten, but about one magnetic run in fifty ended in another state."}, "notes": ["The moments are spins alone, and a site's is that within a sphere whose radius is about 0.4 of its atom's shortest bond.", "In our tests on oxides, the gap in r²SCAN with a U missed measured ones by 0.5 eV on average, and was about as often too wide as too narrow."], "caution": "Some of these results are doubtful; see the notes after them.", "structure": {"cell": {"a": 2.9, "c": 14.382}, "sites": [["Li", "3a", 0, 0, 0], ["Cr", "3b", 0, 0, 0.5], ["O", "6c", 0, 0, 0.2424]], "relaxed_in": "r²SCAN+U (U = 1 eV on Cr)", "starting_structure": "a measured one from the Crystallography Open Database"}, "values": {"magnetic_order": "antiferromagnetic", "kind_of_order_is_decided_in_this_method": true, "net_moment_μB_per_formula_unit": 0.0, "site_moments_μB": {"Cr": [2.41, -2.41]}, "list_of_orders": [{"order": "the ground state's order (spins opposed in 2/3 of the Cr–Cr pairs at 2.92 Å and 1/3 at 5.06 Å)", "energy_meV_per_magnetic_atom": -35}, {"order": "spins opposed in 2/3 of the Cr–Cr pairs at 2.92 Å and 5/12 at 5.06 Å", "energy_meV_per_magnetic_atom": -35}, {"order": "spins opposed in 2/3 of the Cr–Cr pairs at 2.92 Å and half at 5.06 Å", "energy_meV_per_magnetic_atom": -35}, {"order": "spins opposed in 2/3 of the Cr–Cr pairs at 2.92 Å and 7/12 at 5.06 Å", "energy_meV_per_magnetic_atom": -33}, {"order": "parallel spins", "energy_meV_per_magnetic_atom": 0}]}, "measured": ["The measured magnetic order is antiferromagnetic, in a 120° pattern whose chirality is staggered along c, at low temperature (quoted by Tóth et al., Nature Communications, 2016).", "The measured ordered moment of its Cr atoms is 2.68 ± 0.13 μB (quoted by Mazin, arXiv:cond-mat/0701520, 2007).", "A real order can be non-collinear, or repeat over a longer distance than any of the few arrangements that are calculated.", "An ordered moment that is measured by neutrons includes the orbital part, and in an antiferromagnet is lowered by zero-point fluctuations of the spins, while a calculated one is the spin within a sphere."], "ground_state": {"method": "r²SCAN+U", "program": "dft", "energy_above_hull_meV_per_atom": 0}, "notes_on_the_results": {"notes": ["By their coarse meshes of k-points, the list's energies can be several meV off.", "Spins are opposed in 2/3 of the Cr–Cr pairs at 2.90 Å. The spins form (110) layers 1.4 Å apart, two up and two down.", "This is the lowest state found from ten collinear starts. The list's distances and energies, per Cr, are from rougher runs with fewer k-points, on the structure relaxed from parallel spins. With the two compared states relaxed and with the full k-points, this state lies 45 meV per Cr below parallel spins. The list leaves out further states, from −33 up.", "By our own fit to the orders' energies, the Cr–Cr pairs at 2.92 Å favour opposed spins, yet this order has 1/3 of them parallel. So a non-collinear order, which this search leaves out, is likely to be lower on the undistorted crystal, although this order's distortion can make up for that.", "In its magnetic order, a distortion strains the crystal by up to 0.3% and shifts atoms by up to 0.02 Å, which is averaged out in the structure that is given."]}}